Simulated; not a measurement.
{"formula": "C5H3AgBrNO3S", "space_group": "C2/c", "property": "Bader charges", "method": {"name": "r²SCAN+rVV10, with Bader's analysis of the density", "program": "our DFT code", "known_error": "In our tests on over 100 crystals, our DFT code's and VASP's mean charges of an element differed by 0.01 e in the median, and by about 0.3 e at most, in perchlorates, where our DFT code's match a calculation with all the electrons."}, "notes": ["Sites are numbered by element in the order of the structure's list, and are given only where an element's atoms differ by 0.05 e or more.", "A Bader charge is not an oxidation state: in a salt it's usually smaller, and in an alloy it also counts how the atoms share the space.", "Our own script averages the atoms' charges, and gives any maximum of the density on a bond between two like atoms of a non-metal or metalloid to those atoms.", "The remaining notes are on the crystal's structure and ground state.", "r²SCAN+rVV10 puts Cu's and Ag's filled d levels too high, so such a compound's gap is typically 0.6 to 1.1 eV too narrow, and can close."], "values": {"mean_charges_e": {"Ag": 0.69, "C": 0.19, "O": -1.38, "N": -1.28, "H": 0.13, "S": 3.42, "Br": -0.03}, "charges_of_unlike_sites_e": {"C1": -0.1, "C2": 0.6, "C3": 0.05, "C4": -0.16, "C5": 0.58}, "mean_basin_volumes_Å3": {"Ag": 19.1, "C": 10.1, "O": 15.6, "N": 13.1, "H": 5.4, "S": 5.0, "Br": 31.8}}, "structure": {"cell": {"a": 19.38, "b": 5.032, "c": 15.946, "beta": 110.29}, "sites": [["Ag", "8f", 0.1751, 0.2154, 0.4913], ["C", "8f", 0.0633, 0.3414, 0.1468], ["C", "8f", 0.0895, 0.4431, 0.0828], ["C", "8f", 0.0895, 0.4383, 0.2334], ["C", "8f", 0.1424, 0.3635, 0.7528], ["C", "8f", 0.1665, 0.2681, 0.6859], ["O", "8f", 0.1316, 0.3455, 0.9095], ["O", "8f", 0.1827, 0.0426, 0.3604], ["O", "8f", 0.2451, 0.1354, 0.1008], ["N", "8f", 0.1398, 0.3633, 0.6026], ["H", "8f", 0.0708, 0.3686, 0.0149], ["H", "8f", 0.0708, 0.361, 0.285], ["H", "8f", 0.2073, 0.1119, 0.6979], ["S", "8f", 0.1814, 0.2497, 0.8651], ["Br", "8f", 0.0085, 0.068, 0.3831]], "relaxed_in": "r²SCAN+rVV10", "starting_structure": "a measured one from the Crystallography Open Database"}, "ground_state": {"method": "r²SCAN+rVV10", "program": "our DFT code", "energy_above_hull_meV_per_atom": 323, "magnetic_order": "none"}, "run_times": {"this_property": ["Our DFT code, r²SCAN+rVV10 single point with Bader charges (60 atoms, 54 k-points): 47 s on 16 vCPUs (AMD EPYC)."]}}